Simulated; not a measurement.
{"formula": "Ti6Al2N", "space_group": "P-3m1", "property": "relaxed structure and formation energy", "method": {"name": "r²SCAN", "program": "dft", "known_error": "On alloys and other crystals with few anions or none in our tests, it missed measured formation enthalpies by 0.05 eV per atom and volumes by 1.5% on average."}, "notes": ["A learned potential took the relaxation's first steps, and DFT finished it. No distortion of lower symmetry was looked for, except any that an order of spins or orbitals brings, so the crystal may be unstable against one.", "The hull is built from a list of measured and predicted phases of these elements, in the same method. Most of those were relaxed by a learned potential and then loosely by DFT, which in a few left the potential's cell as it was.", "In our tests the cohesive energies of 22 transition metals missed by 0.4 eV per atom on average, and a compound carries its elements' errors in proportion.", "The states at the Fermi level are averaged over about 0.1 eV.", "The formation energy is relative to ω-Ti (lower in r²SCAN than its usual form), fcc Al and N₂ molecules.", "Our list of phases has no other structure of this formula, so none was compared."], "caution": "Some of these results are doubtful; see the notes after them.", "structure": {"cell": {"a": 5.778, "c": 4.708}, "sites": [["Ti", "6i", 0.1681, 0.8319, 0.256], ["Al", "2d", "1/3", "2/3", 0.7552], ["N", "1a", 0, 0, 0]], "relaxed_in": "r²SCAN", "before_relaxation": {"source": "a guess, made by putting other elements into another crystal's structure, and relaxing or resizing it with learned potentials", "space_group": "P-3m1", "cell": {"a": 5.789, "c": 4.706}, "sites": [["Ti", "6i", 0.1675, 0.8325, 0.2572], ["Al", "2d", "1/3", "2/3", 0.7477], ["N", "1a", 0, 0, 0]]}}, "values": {"formation_energy_eV_per_atom": -0.727, "energy_above_hull_meV_per_atom": 8, "cohesive_energy_eV_per_atom": 5.18, "band_gap_eV": 0.0, "states_at_fermi_level_per_eV_per_atom": 0.39, "unenhanced_sommerfeld_coefficient_mJ_per_K2_per_mol_of_atoms": 0.93, "density_g_per_cm3": 4.33, "volume_Å3_per_atom": 15.13, "magnetic_order": "antiferromagnetic", "kind_of_order_is_decided_in_this_method": false, "net_moment_μB_per_formula_unit": 0.0, "dimensions_of_bonding": 3, "is_polar": false, "nearest_neighbours_Å": {"Ti–N": 2.07, "Ti–Al": 2.87}, "neighbours": {"Ti": "1 N at 2.07 Å, 8 Ti at 2.85 to 2.94 Å and 4 Al (1 at 2.87, 1 at 2.88 and 2 at 2.89 Å)", "Al": "12 Ti (3 at 2.87, 3 at 2.88 and 6 at 2.89 Å) [anticuboctahedron]", "N": "6 Ti at 2.07 Å [NTi₆ octahedron]"}, "lowest_mixture_of_other_formulas": [{"formula": "Ti3AlN", "space_group": "Cmcm", "share_of_atoms": 0.556, "formation_energy_eV_per_atom": -1.087, "structure_is_by_analogy": true}, {"formula": "Ti3Al", "space_group": "P6_3/mmc", "share_of_atoms": 0.444, "formation_energy_eV_per_atom": -0.296, "structure_is_from": "the Materials Project"}], "energy_above_that_mixture_meV_per_atom": 8}, "notes_on_the_results": {"notes": ["The relaxed crystal is itself among the listed phases, one built by analogy with a form of Ti₆Sn₂N.", "The magnetic order is undecided, since the lowest states are too close to rank with confidence. Only some starts reach its moments, and DFT often gives such a metal moments that the real one lacks, so this one's may not be real."]}, "run_times": {"relaxation_and_ground_state": ["The learned potential PET-MAD, first guess at the structure, which DFT may not use (9 atoms): 11 s on 4 vCPUs (Intel Xeon).", "r²SCAN single point, 7 runs (9 atoms): from 4 s (252 k-points, light settings) to 60 s (252 k-points, spin-polarised, light settings) on 4 vCPUs, summing to 2.3 min.", "r²SCAN single point, 11 runs (spin-polarised): from 6 s (18 atoms, 144 k-points, light settings) to 2.0 min (9 atoms, 252 k-points, light settings) on 16 vCPUs, summing to 5.3 min.", "r²SCAN relaxation, 2 runs (spin-polarised): 18 s (9 atoms, 384 k-points, 5 steps) and 1.9 min (18 atoms, 450 k-points, 4 steps) on 16 vCPUs.", "r²SCAN single point with band energies (18 atoms, 450 k-points, bands at 117 k-points, spin-polarised): 25 s on 16 vCPUs (AMD EPYC).", "Together these used 2.3 vCPU-hours."]}}